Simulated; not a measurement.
{"formula": "Li2SO4", "space_group": "P2_1/c", "property": "Seebeck coefficient against doping and temperature", "of": {"carriers": "electrons"}, "method": {"name": "Boltzmann equation at a constant relaxation time, on HSE06's bands with spin–orbit coupling, as our own script fitted them to its levels and r²SCAN's", "program": "The DFT code and BoltzTraP2 26.3.1", "known_error": "In our only tests with gaps over 1 eV in r²SCAN, on three oxides and TiCoSb, whose gaps reach 2.2 eV, it fell short of all 14 measured coefficients, typically by a third."}, "notes": ["BoltzTraP2 interpolated the bands from 114 k-points that symmetry leaves distinct, and misses further points near the edges by about 2 meV.", "Each mass is that of one parabolic band with as many electrons and the same conductivity or Seebeck coefficient.", "The values without an axis are for grains of all orientations side by side. In so low a symmetry the axes are the conductivity's principal ones, which are found anew at each doping and temperature.", "While one sign of carrier conducts, the coefficient depends on how the relaxation time changes with energy, and not on its length. The second set of values has scattering in proportion to the density of states, which in doped crystals missed measurements by more, nearly always falling short, and sometimes had the wrong sign.", "The highest power factor is sought among the dopings of 10¹⁷ to 10²¹ per cm³ that give the coefficient the carriers' own sign, and leave the Fermi level within 0.5 eV of the gap.", "Doping only moves the Fermi level in the static crystal's bands, which is crude at 10²¹ per cm³. Phonon drag and polarons are left out, and whether the crystal can be so doped or so heated isn't calculated.", "The remaining notes are on the crystal's structure and ground state.", "The gap in r²SCAN is typically 20 to 30% too narrow, by our tests."], "caution": "Some of these results are doubtful; see the notes after them.", "structure": {"cell": {"a": 8.441, "b": 4.949, "c": 8.208, "beta": 107.82}, "sites": [["Li", "4e", 0.1199, 0.0708, 0.2998], ["Li", "4e", 0.3713, 0.0762, 0.0621], ["S", "4e", 0.248, 0.5649, 0.1866], ["O", "4e", 0.1003, 0.0521, 0.7224], ["O", "4e", 0.2247, 0.6409, 0.6577], ["O", "4e", 0.2718, 0.0646, 0.5335], ["O", "4e", 0.3948, 0.5089, 0.3361]], "relaxed_in": "r²SCAN", "starting_structure": "a measured one from the Crystallography Open Database"}, "values": {"net_doping_per_cm3": [1e+18, 1e+19, 1e+20, 1e+21], "seebeck_coefficient_microvolt_per_K": {"300 K": [-434, -241, -84, null], "600 K": [-524, -328, -148, null], "900 K": [-578, -380, -192, null]}, "seebeck_coefficient_with_scattering_by_density_of_states_microvolt_per_K": {"300 K": [-385, -197, -56, null], "600 K": [-476, -280, -109, null], "900 K": [-528, -332, -148, null]}, "seebeck_coefficient_by_axis_microvolt_per_K": {"best conducting": {"300 K": [-434, -241, -84, null], "600 K": [-525, -328, -148, null], "900 K": [-578, -381, -192, null]}, "second": {"300 K": [-434, -240, -85, null], "600 K": [-524, -328, -148, null], "900 K": [-578, -381, -193, null]}, "third": {"300 K": [-434, -241, -83, null], "600 K": [-524, -327, -147, null], "900 K": [-577, -380, -192, null]}}, "conductivity_over_relaxation_time_1e18_per_ohm_m_s": {"300 K": [0.044, 0.44, 4.3, null], "600 K": [0.043, 0.43, 4.2, null], "900 K": [0.042, 0.42, 4.1, null]}, "conductivity_over_relaxation_time_by_axis_1e18_per_ohm_m_s": {"best conducting": {"300 K": [0.045, 0.45, 4.4, null], "600 K": [0.044, 0.44, 4.3, null], "900 K": [0.043, 0.43, 4.2, null]}, "second": {"300 K": [0.044, 0.44, 4.3, null], "600 K": [0.043, 0.43, 4.2, null], "900 K": [0.042, 0.42, 4.1, null]}, "third": {"300 K": [0.043, 0.43, 4.1, null], "600 K": [0.042, 0.42, 4.1, null], "900 K": [0.041, 0.4, 4.0, null]}}, "fermi_level_above_the_conduction_band_bottom_eV": {"300 K": [-0.06, 0.0, 0.12, null], "600 K": [-0.19, -0.06, 0.1, null], "900 K": [-0.33, -0.15, 0.07, null]}, "conductivity_mass_in_electron_masses": {"300 K": [0.64, 0.64, 0.66, null], "600 K": [0.66, 0.66, 0.67, null], "900 K": [0.67, 0.67, 0.69, null]}, "seebeck_mass_in_electron_masses": {"300 K": [0.63, 0.63, 0.63, null], "600 K": [0.63, 0.64, 0.64, null], "900 K": [0.64, 0.64, 0.65, null]}, "highest_power_factor_over_relaxation_time_1e10_W_per_m_K2_s": {"300 K": 3.3, "600 K": 9.2, "900 K": 16}, "doping_at_that_power_factor_per_cm3": {"300 K": 4e+19, "600 K": 1e+20, "900 K": 2e+20}, "seebeck_coefficient_at_that_power_factor_microvolt_per_K": {"300 K": -130, "600 K": -130, "900 K": -138}, "gap_of_these_bands_eV": 8.14}, "ground_state": {"method": "r²SCAN", "program": "dft", "energy_above_hull_meV_per_atom": 0, "magnetic_order": "none"}, "notes_on_the_results": {"notes": ["The bands are r²SCAN's, corrected by a fit to HSE06's own levels at 36 k-points. Near the edges the fit misses a point that is left out of it by about 1 meV, on average.", "The bands have a gap of 8.14 eV, against a gap of 6.93 eV in r²SCAN with spin–orbit coupling.", "Within 0.3 eV of their bottom, the conduction bands have minima at Γ (one valley).", "A null Seebeck coefficient at one doping is where the Fermi level would lie over 0.5 eV beyond the gap, which wasn't calculated.", "The remaining notes are on the crystal's structure and ground state.", "Only estimates put some other structures of this formula higher, so one may still be lower. They rest partly on a stored DFT result in the DFT code's r²SCAN+rVV10, shifted by a fit to the scale of the DFT code's r²SCAN, and partly on a structure that a learned potential relaxed, and DFT didn't."]}, "run_times": {"this_property": ["r²SCAN+SOC single point with band energies, 5 runs (28 atoms, 32 k-points): from 12 s (bands at 6 k-points) to 96 s (bands at 82 k-points) on 16 vCPUs, summing to 3.4 min.", "Gaussian-process model of a hybrid's correction to the bands, 3 runs: 1 s each on 4 vCPUs (AMD EPYC), summing to 3 s.", "HSE06+SOC single point with band energies, 2 runs (28 atoms, 12 k-points, light settings): 3.3 min (bands at 18 k-points) and 3.9 min (bands at 12 k-points) on 16 vCPUs (Intel Xeon).", "BoltzTraP2, band interpolation and Boltzmann transport (28 atoms, 14 bands, 114 irreducible k-points): 3 s on 4 vCPUs (AMD EPYC).", "BoltzTraP2, band interpolation and search for valleys (28 atoms, 14 bands, 114 irreducible k-points): 2 s on 4 vCPUs (AMD EPYC).", "Together these used 2.8 vCPU-hours."]}}